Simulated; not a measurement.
{"series": "on β-Si₃N₄(0001) with 6.0 NH₂ and 6.0 NH per nm²: first Hf(NEtMe)₄ binds at N–H and loses NEtMe as HNEtMe; and in this step NH₃ replaces the grafted group's NEtMe with NH₂, releasing HNEtMe, with or without a helper, whose own adsorption counts in energies from the gas", "what_changes": "the helping molecule", "about": "These values are gathered from the members' own records, and the series may have further members that aren't given here. A pair of members is compared in the methods that have both. The methods disagree on it if two put it in opposite orders, each by more than any stated margin, and it's otherwise too close to tell if one is within that margin. Signs are counted likewise. A percentage is null where the mean size is within the margin. Agreement between methods doesn't show that they're right.", "quantities": [{"quantity": "the barrier from the lowest earlier minimum on the surface to the saddle, in eV", "methods_and_checks": ["Plane-wave PAW DFT on slabs in the DFT code, with no zero-point terms. A learned potential proposed the structures, r²SCAN+rVV10 converged them, and any other method is a single point on those. This sort of step missed our check against measurements. Against 4 measured apparent activation energies, of silanes with silica's OH and of water with Al–CH₃, with zero-point terms added, r²SCAN+rVV10 was off by 0.27 eV on average (31% of their mean size), and too low in 2. On the same structures the error was 0.26 eV (30%) in HSE06-D3(BJ), 0.28 eV (33%) in rev-vdW-DF2, 0.48 eV (56%) in RPBE. Of 5 differences over 0.3 eV between those cases, r²SCAN+rVV10 had the right sign in 3, and was off by 0.45 eV (55%) on average. One reference was measured in supercritical CO₂, and one is our slope through two measured rates. No barrier of a metal precursor, or on a nitride, was checked. As a rough test of energies, one molecule's ligand exchanges in r²SCAN+rVV10 released this share of a whole cycle's measured heat, which includes the film's condensation: 72% for Al₂O₃. RPBE has no dispersion term, so can put a state that dispersion binds, as it does a large adsorbed molecule, far too high. The methods' agreement is therefore also counted without it."], "members": [{"member": "none", "r²SCAN+rVV10": 0.97, "HSE06-D3(BJ)": 1.02, "rev-vdW-DF2": 0.95, "RPBE": 1.17, "ωB97M-V": 1.03}, {"member": "one NH₃ from the gas, which passes the proton on", "r²SCAN+rVV10": 0.97, "HSE06-D3(BJ)": 0.99, "rev-vdW-DF2": 0.92, "RPBE": 1.07, "ωB97M-V": 1.14}], "agreement": {"margin": 0.03, "all methods but RPBE": {"on_each_member's_sign": {"agree": 2, "disagree": 0}, "on_each_pair's_order": {"agree": 0, "disagree": 0, "too_close_to_tell": 1}}, "all methods": {"on_each_member's_sign": {"agree": 2, "disagree": 0}, "on_each_pair's_order": {"agree": 0, "disagree": 1}}, "HSE06-D3(BJ) against r²SCAN+rVV10": {"on_each_member's_sign": {"agree": 2, "disagree": 0}, "on_each_pair's_order": {"agree": 0, "disagree": 0, "too_close_to_tell": 1}, "mean_difference": 0.035, "mean_absolute_difference_as_percent_of_the_mean_size": 3.6, "mean_absolute_difference_in_changes_between_members_as_percent_of_their_mean_size": null}, "rev-vdW-DF2 against r²SCAN+rVV10": {"on_each_member's_sign": {"agree": 2, "disagree": 0}, "on_each_pair's_order": {"agree": 0, "disagree": 0, "too_close_to_tell": 1}, "mean_difference": -0.035, "mean_absolute_difference_as_percent_of_the_mean_size": 3.6, "mean_absolute_difference_in_changes_between_members_as_percent_of_their_mean_size": null}, "ωB97M-V against r²SCAN+rVV10": {"on_each_member's_sign": {"agree": 2, "disagree": 0}, "on_each_pair's_order": {"agree": 0, "disagree": 0, "too_close_to_tell": 1}, "mean_difference": 0.115, "mean_absolute_difference_as_percent_of_the_mean_size": 11.9, "mean_absolute_difference_in_changes_between_members_as_percent_of_their_mean_size": null}, "RPBE against r²SCAN+rVV10": {"on_each_member's_sign": {"agree": 2, "disagree": 0}, "on_each_pair's_order": {"agree": 0, "disagree": 0, "too_close_to_tell": 1}, "mean_difference": 0.15, "mean_absolute_difference_as_percent_of_the_mean_size": 15.5, "mean_absolute_difference_in_changes_between_members_as_percent_of_their_mean_size": null}}}, {"quantity": "the largest rise on the whole way from the reactants to the products, any desorption included, in eV", "methods_and_checks": ["Plane-wave PAW DFT on slabs in the DFT code, with no zero-point terms. A learned potential proposed the structures, r²SCAN+rVV10 converged them, and any other method is a single point on those. This sort of step missed our check against measurements. Against 4 measured apparent activation energies, of silanes with silica's OH and of water with Al–CH₃, with zero-point terms added, r²SCAN+rVV10 was off by 0.27 eV on average (31% of their mean size), and too low in 2. On the same structures the error was 0.26 eV (30%) in HSE06-D3(BJ), 0.28 eV (33%) in rev-vdW-DF2, 0.48 eV (56%) in RPBE. Of 5 differences over 0.3 eV between those cases, r²SCAN+rVV10 had the right sign in 3, and was off by 0.45 eV (55%) on average. One reference was measured in supercritical CO₂, and one is our slope through two measured rates. No barrier of a metal precursor, or on a nitride, was checked. As a rough test of energies, one molecule's ligand exchanges in r²SCAN+rVV10 released this share of a whole cycle's measured heat, which includes the film's condensation: 72% for Al₂O₃. RPBE has no dispersion term, so can put a state that dispersion binds, as it does a large adsorbed molecule, far too high. The methods' agreement is therefore also counted without it."], "members": [{"member": "none", "r²SCAN+rVV10": 0.97, "HSE06-D3(BJ)": 1.02, "rev-vdW-DF2": 0.95, "RPBE": 1.17, "ωB97M-V": 1.03}, {"member": "one NH₃ from the gas, which passes the proton on", "r²SCAN+rVV10": 1.24, "HSE06-D3(BJ)": 1.12, "rev-vdW-DF2": 1.04, "RPBE": 1.07, "ωB97M-V": 1.24}], "agreement": {"margin": 0.03, "all methods but RPBE": {"on_each_member's_sign": {"agree": 2, "disagree": 0}, "on_each_pair's_order": {"agree": 1, "disagree": 0}}, "all methods": {"on_each_member's_sign": {"agree": 2, "disagree": 0}, "on_each_pair's_order": {"agree": 0, "disagree": 1}}, "HSE06-D3(BJ) against r²SCAN+rVV10": {"on_each_member's_sign": {"agree": 2, "disagree": 0}, "on_each_pair's_order": {"agree": 1, "disagree": 0}, "mean_difference": -0.035, "mean_absolute_difference_as_percent_of_the_mean_size": 7.7, "mean_absolute_difference_in_changes_between_members_as_percent_of_their_mean_size": 63.0}, "rev-vdW-DF2 against r²SCAN+rVV10": {"on_each_member's_sign": {"agree": 2, "disagree": 0}, "on_each_pair's_order": {"agree": 1, "disagree": 0}, "mean_difference": -0.11, "mean_absolute_difference_as_percent_of_the_mean_size": 10.0, "mean_absolute_difference_in_changes_between_members_as_percent_of_their_mean_size": 66.7}, "ωB97M-V against r²SCAN+rVV10": {"on_each_member's_sign": {"agree": 2, "disagree": 0}, "on_each_pair's_order": {"agree": 1, "disagree": 0}, "mean_difference": 0.03, "mean_absolute_difference_as_percent_of_the_mean_size": 2.7, "mean_absolute_difference_in_changes_between_members_as_percent_of_their_mean_size": 22.2}, "RPBE against r²SCAN+rVV10": {"on_each_member's_sign": {"agree": 2, "disagree": 0}, "on_each_pair's_order": {"agree": 0, "disagree": 1}, "mean_difference": 0.015, "mean_absolute_difference_as_percent_of_the_mean_size": 16.7, "mean_absolute_difference_in_changes_between_members_as_percent_of_their_mean_size": 137.0}}}, {"quantity": "the saddle's energy from the gas, in eV", "methods_and_checks": ["Plane-wave PAW DFT on slabs in the DFT code, with no zero-point terms. A learned potential proposed the structures, r²SCAN+rVV10 converged them, and any other method is a single point on those. This sort of step missed our check against measurements. Against 4 measured apparent activation energies, of silanes with silica's OH and of water with Al–CH₃, with zero-point terms added, r²SCAN+rVV10 was off by 0.27 eV on average (31% of their mean size), and too low in 2. On the same structures the error was 0.26 eV (30%) in HSE06-D3(BJ), 0.28 eV (33%) in rev-vdW-DF2, 0.48 eV (56%) in RPBE. Of 5 differences over 0.3 eV between those cases, r²SCAN+rVV10 had the right sign in 3, and was off by 0.45 eV (55%) on average. One reference was measured in supercritical CO₂, and one is our slope through two measured rates. No barrier of a metal precursor, or on a nitride, was checked. As a rough test of energies, one molecule's ligand exchanges in r²SCAN+rVV10 released this share of a whole cycle's measured heat, which includes the film's condensation: 72% for Al₂O₃. RPBE has no dispersion term, so can put a state that dispersion binds, as it does a large adsorbed molecule, far too high. The methods' agreement is therefore also counted without it."], "members": [{"member": "none", "r²SCAN+rVV10": 0.26, "HSE06-D3(BJ)": 0.31, "rev-vdW-DF2": 0.32, "RPBE": 0.76, "ωB97M-V": 0.41}, {"member": "one NH₃ from the gas, which passes the proton on", "r²SCAN+rVV10": 0.04, "HSE06-D3(BJ)": 0.1, "rev-vdW-DF2": 0.1, "RPBE": 0.74, "ωB97M-V": 0.31}], "agreement": {"margin": 0.03, "all methods but RPBE": {"on_each_member's_sign": {"agree": 2, "disagree": 0}, "on_each_pair's_order": {"agree": 1, "disagree": 0}}, "all methods": {"on_each_member's_sign": {"agree": 2, "disagree": 0}, "on_each_pair's_order": {"agree": 0, "disagree": 0, "too_close_to_tell": 1}}, "HSE06-D3(BJ) against r²SCAN+rVV10": {"on_each_member's_sign": {"agree": 2, "disagree": 0}, "on_each_pair's_order": {"agree": 1, "disagree": 0}, "mean_difference": 0.055, "mean_absolute_difference_as_percent_of_the_mean_size": 36.7, "mean_absolute_difference_in_changes_between_members_as_percent_of_their_mean_size": 4.5}, "rev-vdW-DF2 against r²SCAN+rVV10": {"on_each_member's_sign": {"agree": 2, "disagree": 0}, "on_each_pair's_order": {"agree": 1, "disagree": 0}, "mean_difference": 0.06, "mean_absolute_difference_as_percent_of_the_mean_size": 40.0, "mean_absolute_difference_in_changes_between_members_as_percent_of_their_mean_size": 0.0}, "ωB97M-V against r²SCAN+rVV10": {"on_each_member's_sign": {"agree": 2, "disagree": 0}, "on_each_pair's_order": {"agree": 1, "disagree": 0}, "mean_difference": 0.21, "mean_absolute_difference_as_percent_of_the_mean_size": 140.0, "mean_absolute_difference_in_changes_between_members_as_percent_of_their_mean_size": 54.5}, "RPBE against r²SCAN+rVV10": {"on_each_member's_sign": {"agree": 2, "disagree": 0}, "on_each_pair's_order": {"agree": 0, "disagree": 0, "too_close_to_tell": 1}, "mean_difference": 0.6, "mean_absolute_difference_as_percent_of_the_mean_size": 400.0, "mean_absolute_difference_in_changes_between_members_as_percent_of_their_mean_size": 90.9}}}, {"quantity": "the adsorption energy, in eV", "methods_and_checks": ["Plane-wave PAW DFT on slabs in the DFT code, with no zero-point terms. A learned potential proposed the structures, r²SCAN+rVV10 converged them, and any other method is a single point on those. This sort of step missed our check against measurements. Against 4 measured apparent activation energies, of silanes with silica's OH and of water with Al–CH₃, with zero-point terms added, r²SCAN+rVV10 was off by 0.27 eV on average (31% of their mean size), and too low in 2. On the same structures the error was 0.26 eV (30%) in HSE06-D3(BJ), 0.28 eV (33%) in rev-vdW-DF2, 0.48 eV (56%) in RPBE. Of 5 differences over 0.3 eV between those cases, r²SCAN+rVV10 had the right sign in 3, and was off by 0.45 eV (55%) on average. One reference was measured in supercritical CO₂, and one is our slope through two measured rates. No barrier of a metal precursor, or on a nitride, was checked. As a rough test of energies, one molecule's ligand exchanges in r²SCAN+rVV10 released this share of a whole cycle's measured heat, which includes the film's condensation: 72% for Al₂O₃. RPBE has no dispersion term, so can put a state that dispersion binds, as it does a large adsorbed molecule, far too high. The methods' agreement is therefore also counted without it."], "members": [{"member": "none", "note": "In its adsorbed state a bond of the surface's own has already changed.", "r²SCAN+rVV10": -0.7, "HSE06-D3(BJ)": -0.71, "rev-vdW-DF2": -0.64, "RPBE": -0.41, "ωB97M-V": -0.62}, {"member": "one NH₃ from the gas, which passes the proton on", "note": "In its adsorbed state a bond of the surface's own has already changed.", "r²SCAN+rVV10": -0.93, "HSE06-D3(BJ)": -0.89, "rev-vdW-DF2": -0.82, "RPBE": -0.33, "ωB97M-V": -0.83}], "agreement": {"margin": 0.03, "all methods but RPBE": {"on_each_member's_sign": {"agree": 2, "disagree": 0}, "on_each_pair's_order": {"agree": 1, "disagree": 0}}, "all methods": {"on_each_member's_sign": {"agree": 2, "disagree": 0}, "on_each_pair's_order": {"agree": 0, "disagree": 1}}, "HSE06-D3(BJ) against r²SCAN+rVV10": {"on_each_member's_sign": {"agree": 2, "disagree": 0}, "on_each_pair's_order": {"agree": 1, "disagree": 0}, "mean_difference": 0.015, "mean_absolute_difference_as_percent_of_the_mean_size": 3.1, "mean_absolute_difference_in_changes_between_members_as_percent_of_their_mean_size": 21.7}, "rev-vdW-DF2 against r²SCAN+rVV10": {"on_each_member's_sign": {"agree": 2, "disagree": 0}, "on_each_pair's_order": {"agree": 1, "disagree": 0}, "mean_difference": 0.085, "mean_absolute_difference_as_percent_of_the_mean_size": 10.4, "mean_absolute_difference_in_changes_between_members_as_percent_of_their_mean_size": 21.7}, "ωB97M-V against r²SCAN+rVV10": {"on_each_member's_sign": {"agree": 2, "disagree": 0}, "on_each_pair's_order": {"agree": 1, "disagree": 0}, "mean_difference": 0.09, "mean_absolute_difference_as_percent_of_the_mean_size": 11.0, "mean_absolute_difference_in_changes_between_members_as_percent_of_their_mean_size": 8.7}, "RPBE against r²SCAN+rVV10": {"on_each_member's_sign": {"agree": 2, "disagree": 0}, "on_each_pair's_order": {"agree": 0, "disagree": 1}, "mean_difference": 0.445, "mean_absolute_difference_as_percent_of_the_mean_size": 54.6, "mean_absolute_difference_in_changes_between_members_as_percent_of_their_mean_size": 134.8}}}, {"quantity": "the reaction energy, in eV", "methods_and_checks": ["Plane-wave PAW DFT on slabs in the DFT code, with no zero-point terms. A learned potential proposed the structures, r²SCAN+rVV10 converged them, and any other method is a single point on those. This sort of step missed our check against measurements. Against 4 measured apparent activation energies, of silanes with silica's OH and of water with Al–CH₃, with zero-point terms added, r²SCAN+rVV10 was off by 0.27 eV on average (31% of their mean size), and too low in 2. On the same structures the error was 0.26 eV (30%) in HSE06-D3(BJ), 0.28 eV (33%) in rev-vdW-DF2, 0.48 eV (56%) in RPBE. Of 5 differences over 0.3 eV between those cases, r²SCAN+rVV10 had the right sign in 3, and was off by 0.45 eV (55%) on average. One reference was measured in supercritical CO₂, and one is our slope through two measured rates. No barrier of a metal precursor, or on a nitride, was checked. As a rough test of energies, one molecule's ligand exchanges in r²SCAN+rVV10 released this share of a whole cycle's measured heat, which includes the film's condensation: 72% for Al₂O₃. RPBE has no dispersion term, so can put a state that dispersion binds, as it does a large adsorbed molecule, far too high. The methods' agreement is therefore also counted without it."], "members": [{"member": "none", "note": "In RPBE another of its products lies lower.", "r²SCAN+rVV10": -0.13, "HSE06-D3(BJ)": -0.13, "rev-vdW-DF2": -0.13, "RPBE": -0.57, "ωB97M-V": -0.1}, {"member": "one NH₃ from the gas, which passes the proton on", "note": "In RPBE another of its products lies lower.", "r²SCAN+rVV10": -0.13, "HSE06-D3(BJ)": -0.13, "rev-vdW-DF2": -0.13, "RPBE": -0.57, "ωB97M-V": -0.1}], "agreement": {"margin": 0.03, "all methods but RPBE": {"on_each_member's_sign": {"agree": 2, "disagree": 0}, "on_each_pair's_order": {"agree": 0, "disagree": 0, "too_close_to_tell": 1}}, "all methods": {"on_each_member's_sign": {"agree": 2, "disagree": 0}, "on_each_pair's_order": {"agree": 0, "disagree": 0, "too_close_to_tell": 1}}, "HSE06-D3(BJ) against r²SCAN+rVV10": {"on_each_member's_sign": {"agree": 2, "disagree": 0}, "on_each_pair's_order": {"agree": 0, "disagree": 0, "too_close_to_tell": 1}, "mean_difference": 0.0, "mean_absolute_difference_as_percent_of_the_mean_size": 0.0, "mean_absolute_difference_in_changes_between_members_as_percent_of_their_mean_size": null}, "rev-vdW-DF2 against r²SCAN+rVV10": {"on_each_member's_sign": {"agree": 2, "disagree": 0}, "on_each_pair's_order": {"agree": 0, "disagree": 0, "too_close_to_tell": 1}, "mean_difference": 0.0, "mean_absolute_difference_as_percent_of_the_mean_size": 0.0, "mean_absolute_difference_in_changes_between_members_as_percent_of_their_mean_size": null}, "ωB97M-V against r²SCAN+rVV10": {"on_each_member's_sign": {"agree": 2, "disagree": 0}, "on_each_pair's_order": {"agree": 0, "disagree": 0, "too_close_to_tell": 1}, "mean_difference": 0.03, "mean_absolute_difference_as_percent_of_the_mean_size": 23.1, "mean_absolute_difference_in_changes_between_members_as_percent_of_their_mean_size": null}, "RPBE against r²SCAN+rVV10": {"on_each_member's_sign": {"agree": 2, "disagree": 0}, "on_each_pair's_order": {"agree": 0, "disagree": 0, "too_close_to_tell": 1}, "mean_difference": -0.44, "mean_absolute_difference_as_percent_of_the_mean_size": 338.5, "mean_absolute_difference_in_changes_between_members_as_percent_of_their_mean_size": null}}}]}